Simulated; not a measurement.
{"formula": "IrSb3", "space_group": "Im-3", "property": "relaxed structure and ground state", "method": {"name": "revPBE+D3", "program": "dft", "in_general": "The crystal is relaxed with density functional theory in a plane-wave PAW code, using revPBE+D3, with spin. That is revPBE, a GGA functional, with the D3(BJ) correction for dispersion forces. DFT starts from a learned potential's guess (PET-MAD or PET-OMat) where that lies near the starting structure, and from the starting structure too where the guess goes far. A few collinear magnetic orders are tried wherever a moment survives, and the relaxation keeps the starting symmetry unless such an order lowers it. All this is at 0 K, for perfectly ordered crystals, without zero-point energy, spin–orbit coupling or a Hubbard U."}, "values": {"volume_Å3_per_atom": 24.69, "density_g_per_cm3": 9.37, "formation_energy_eV_per_atom": -0.296, "band_gap_eV": 0.23, "least_direct_gap_eV": 0.23, "magnetic_order": "none"}, "structure": {"cell": {"a": 9.245}, "sites": [["Ir", "8c", 0.25, 0.25, 0.25], ["Sb", "24g", 0, 0.1531, 0.3406]], "relaxed_in": "revPBE+D3", "starting_structure": "a measured one from the Crystallography Open Database", "before_relaxation": {"space_group": "Im-3", "cell": {"a": 9.249}, "sites": [["Ir", "8c", 0.25, 0.25, 0.25], ["Sb", "24g", 0, 0.157, 0.343]]}}, "measured": ["Measured at an unlisted temperature: a = 9.249 Å (Kjekshus and Pedersen, Acta Crystallographica 14, 1065, 1961; COD 2310426). The relaxed volume is 0.1% smaller. In the measured cell, the relaxed fractional coordinates put every atom within 0.05 Å of its measured place."], "notes_on_the_results": {"notes": ["Relaxed IrSb₃: space group Im-3, 16 atoms in the primitive cell, 24.69 Å³ per atom, 9.37 g/cm³", "Neighbours: Ir has 6 Sb at 2.62 Å [octahedron, angles 85 to 95°]. Sb has 2 Ir at 2.62 Å and 2 Sb at 2.83 and 2.95 Å.", "Formation energy: −0.296 eV per atom, from fcc Ir (space group Fm-3m) and rhombohedral Sb (space group R-3m).", "Magnetism: no moments survive from a start with parallel spins.", "Band gap (revPBE+D3): 0.23 eV, direct, at Γ."]}, "run_times": {"this_calculation": ["revPBE+D3 single point, 5 runs (16 atoms): from 4 s (3×3×3 k-mesh, light settings) to 7 s (5×5×5 k-mesh) on 4 vCPUs (AMD EPYC), summing to 30 s.", "revPBE+D3 relaxation (16 atoms, 4×4×4 k-mesh, 5 steps): 10 s on 4 vCPUs (AMD EPYC).", "revPBE+D3 single point with band energies, 3 runs (16 atoms, 4×4×4 k-mesh): from 5 s (bands at 2 k-points) to 9 s (bands at 23 k-points) on 4 vCPUs (AMD EPYC), summing to 19 s.", "s-dftd3, D3 dispersion energies at several volumes (16 atoms): 1 s on 4 vCPUs (AMD EPYC).", "Together these used 4.0 vCPU-minutes."]}}